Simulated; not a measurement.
{"formula": "CoBO3", "space_group": "R-3c", "property": "point defect", "of": {"defect": "Fe on Co's site"}, "method": {"name": "r²SCAN supercell at one k-point, searched from several starting structures in PBEsol, corrected for its size, and set against HSE06's band edges", "program": "VASP 6.6.1, with our DFT code for the band edges and the permittivity, and pydefect 0.10.1 for the correction", "known_error": "Twenty-nine levels of Ti to Cu, nearly all in tetrahedral semiconductors, were 0.2 eV from measured ones on average, but both in gaps of over 3.5 eV were 0.8 too high; formation energies were 0.5 eV off for Schottky and Frenkel pairs, nearly all in halides, and a like calculation of neutral oxygen vacancies was 0.8 eV off."}, "notes": ["Only the nearest neighbours are listed, so longer bonds may be left out. The host's Co may turn high-spin beside a defect, which wasn't sought, so lower states may have been missed.", "The remaining notes are on the crystal's structure and ground state.", "The gap in r²SCAN is typically 20 to 30% too narrow, by our tests."], "caution": "Some of these results are doubtful; see the notes after them.", "structure": {"cell": {"a": 4.448, "c": 13.652}, "sites": [["Co", "6b", 0, 0, 0], ["B", "6a", 0, 0, 0.25], ["O", "18e", 0.3086, 0, 0.25]], "relaxed_in": "r²SCAN", "starting_structure": "a calculated one from the Open Quantum Materials Database"}, "values": {"stable_charges": null, "transition_levels": null, "formation_energy_with_fermi_level_at_valence_band_top_eV": null, "formation_energy_with_fermi_level_in_mid_gap_eV": null}, "ground_state": {"method": "r²SCAN", "program": "our DFT code", "energy_above_hull_meV_per_atom": 42, "magnetic_order": "none"}, "notes_on_the_results": {"notes": ["Charges from +3 to −3 were calculated, in a supercell of 110 atoms whose images lie 9.5 Å apart. There, at one mean-value k-point, away from Γ, VASP relaxed 34 defect structures with PBEsol, and then, with r²SCAN, the best at each charge that the defect held. A relaxation stops, often at its first step in the second functional, once it is predicted to gain under 4 meV more in the first or 8 meV in the second, and that gain is counted. One that runs out of steps may have up to 50 meV left. The size correction (after Kumagai and Oba) uses a static permittivity of 8.8.", "The band edges are HSE06's, by our DFT code, 3.3 eV apart. Aligned by the mean electrostatic potential, HSE06's valence-band top lies 1.38 eV below r²SCAN's, and its conduction-band bottom 0.75 eV above r²SCAN's, whose gap is 1.14 eV with the supercell's settings. Unless it is said below, a deep level stays put while those edges move, so its depth changes by that edge's shift.", "The defect's levels aren't settled, since at a charge of −1 a run didn't finish or didn't settle.", "The study goes on without counting those runs of the defect, so none of the numbers below is settled. As the Fermi level rises through the gap, the defect's charge goes from +1 to 0. (+1/0) lies 0.90 eV above the valence-band top and 2.37 eV below the conduction-band bottom.", "At a charge of 0, with five unpaired electrons and 81% of the atoms' spin on one Fe, it has 6 O at 1.98 Å, where Co had 6 O at 1.92 Å. At a charge of +1, with two unpaired electrons and 70% of the atoms' spin on one Fe, it has 6 O at 1.90 Å, where Co had 6 O at 1.92 Å.", "Formation energy, not settled: 0.16 eV with the Fermi level in mid-gap (−0.74 eV at the valence-band top and 0.16 eV at the conduction-band bottom), with chemical potentials, counted from the elements at 0 K, of −3.05 eV for Fe and −2.14 eV for Co, in equilibrium with solid B₂O₃ from the Materials Project, solid Co₂O₃ (structure by analogy), solid Co₃O₄ from the Materials Project and solid Fe₃BO₆ from the Materials Project. By these energies the crystal can't form from O₂ at 1000 K and 1 bar (−1.10 eV for O), so, of the growths that its competing phases allow, the one that needs the least of that gas is taken, whether or not it is the best. Where the energy is below zero, the defect would form until it had moved the Fermi level. These energies put the crystal 42 meV per atom above its competing phases of other formulas, so it is taken as level with them, which narrows the chemical potentials' range or fixes them.", "At a charge of −1 and −2 at least one starting structure didn't settle, or rearranged the whole cell, and is left out. Where Fe has a partly filled d or f shell, its levels are less sure, since r²SCAN misplaces such a shell. (+1/0) lies inside r²SCAN's own valence band, and is in the gap only if it really stays put while that edge moves to HSE06's."]}, "run_times": {"this_property": ["Our DFT code, r²SCAN single point (10 atoms, 100 k-points): 5 s on 4 vCPUs (Intel Xeon).", "Our DFT code, HSE06 single point with band energies (10 atoms, 200 k-points, bands at 2 k-points): 50 s on 16 vCPUs (Intel Xeon).", "Our DFT code, r²SCAN single point with band energies (10 atoms, 245 k-points, bands at 4 k-points): 5 s on 4 vCPUs (Intel Xeon).", "Our DFT code, r²SCAN DFPT Γ-point phonons, permittivity and Born charges with their ground state (10 atoms, 320 k-points, further k-points of its own for the field's response): 26 s on 16 vCPUs (Intel Xeon).", "pydefect, finite-size charge corrections, 33 runs: 1 to 4 s each on 4 vCPUs (AMD EPYC), summing to 81 s.", "Its runs, timed or not, include those on the perfect crystal, and any on an element, but not those behind its hull of competing phases."]}}